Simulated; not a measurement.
{"formula": "PbMgI4", "space_group": "C2/m", "property": "relaxed structure and formation energy", "method": {"name": "r²SCAN+rVV10", "program": "dft", "known_error": "On layered crystals in our tests, it missed measured formation enthalpies by 0.08 eV per atom and volumes by 1.9% on average. Its competing phases and elements may have used any of our builds. Put on one zero, their energies agreed within 0.13 meV per atom in nine of ten, but about one magnetic run in fifty ended in another state."}, "notes": ["A learned potential took the relaxation's first steps, and DFT finished it. No distortion of lower symmetry was looked for, except any that an order of spins or orbitals brings, so the crystal may be unstable against one.", "The values with spin–orbit coupling rest on a further run, with no atom moved. All the others leave it out. In our tests on four compounds of Pb, formation energies lay 0.12 eV per atom below measured enthalpies on average without the coupling, and 0.03 below with it.", "The hull is built from a list of measured and predicted phases of these elements, in the same method. Most of those were relaxed by a learned potential and then loosely by DFT, which in a few left the potential's cell as it was.", "Without spin–orbit coupling, which lowers free atoms of Tl, Pb, Bi and Po, the cohesive energy is too high.", "A label such as I1 counts that element's sites, in the structure's order.", "The formation energy is relative to fcc Pb, hcp Mg and solid I₂.", "Our list of phases has no other structure of this formula, so none was compared.", "Without spin–orbit coupling, the gap in r²SCAN+rVV10 of a halide of Tl or Pb is typically about 10% too narrow.", "With spin–orbit coupling a gap in r²SCAN+rVV10 is usually too narrow, so it needn't be nearer the real one than the gap without."], "values": {"formation_energy_eV_per_atom": -0.957, "energy_above_hull_meV_per_atom": 20, "cohesive_energy_eV_per_atom": 2.75, "band_gap_eV": 2.9, "gap_is_direct": false, "least_direct_gap_eV": 3.17, "density_g_per_cm3": 5.28, "volume_Å3_per_atom": 38.71, "magnetic_order": "none", "formation_energy_with_spin_orbit_eV_per_atom": -0.904, "band_gap_with_spin_orbit_eV": 2.19, "least_direct_gap_with_spin_orbit_eV": 2.39, "dimensions_of_bonding": 2, "is_polar": false, "nearest_neighbours_Å": {"Mg–I": 2.93, "Pb–I": 3.2}, "neighbours": {"Pb": "6 I (4 at 3.20 and 2 at 3.21 Å) [PbI₆ octahedron, angles 83 to 97°]", "Mg": "6 I (2 at 2.93 and 4 at 2.98 Å) [MgI₆ octahedron]", "I1": "2 Mg at 2.98 Å and 1 Pb at 3.21 Å", "I2": "1 Mg at 2.93 Å and 2 Pb at 3.20 Å"}, "lowest_mixture_of_other_formulas": [{"formula": "MgI2", "space_group": "P-3m1", "share_of_atoms": 0.5, "formation_energy_eV_per_atom": -1.223, "structure_is_from": "the Materials Project"}, {"formula": "PbI2", "space_group": "P6_3mc", "share_of_atoms": 0.5, "formation_energy_eV_per_atom": -0.732, "structure_is_from": "the Materials Project"}], "energy_above_that_mixture_meV_per_atom": 20}, "structure": {"cell": {"a": 15.716, "b": 4.324, "c": 7.744, "beta": 118.03}, "sites": [["Pb", "2a", 0, 0, 0], ["Mg", "2d", 0, 0.5, 0.5], ["I", "4i", 0.1228, 0, 0.7651], ["I", "4i", 0.3715, 0, 0.6777]], "relaxed_in": "r²SCAN+rVV10", "before_relaxation": {"source": "a calculated one from the Alexandria database", "space_group": "C2/m", "cell": {"a": 16.923, "b": 4.385, "c": 7.868, "beta": 116.62}, "sites": [["Pb", "2a", 0, 0, 0], ["Mg", "2d", 0, 0.5, 0.5], ["I", "4i", 0.1118, 0, 0.7544], ["I", "4i", 0.3815, 0, 0.6849]]}}, "notes_on_the_results": {"notes": ["Through its 6 I, Pb shares edges with 2 Pb and 4 Mg. Through its 6 I, Mg shares edges with 4 Pb and 2 Mg.", "The strongest bonds, judged by their lengths, form layers, and the shortest contact between those is I–I at 4.12 Å.", "No moments survive from a start with parallel spins.", "The band gap is indirect, from the zone-boundary point k = (0, 0, 0.5) to a point near k = (0.54, 0, 0). The least direct gap lies at the zone-boundary point k = (0, 0, 0.5). Here k is in the reciprocal axes of the conventional cell."]}, "run_times": {"relaxation_and_ground_state": ["The learned potential PET-MAD, first guess at the structure, which DFT may not use (6 atoms): 8 s on 4 vCPUs (AMD EPYC).", "r²SCAN+rVV10 single point, 2 runs (6 atoms): 13 s (36 k-points) and 19 s (48 k-points, spin-polarised) on 4 vCPUs (Intel Xeon).", "r²SCAN+rVV10 relaxation (6 atoms, 48 k-points, 6 steps): 34 s on 4 vCPUs (Intel Xeon).", "r²SCAN+rVV10 relaxation (6 atoms, 200 k-points, 4 steps): 16 s on 16 vCPUs (Intel Xeon).", "r²SCAN+rVV10 single point with band energies, 2 runs (6 atoms, 48 k-points): 12 s (bands at 28 k-points) and 28 s (bands at 92 k-points) on 4 vCPUs (Intel Xeon).", "r²SCAN+rVV10+SOC single point with band energies, 2 runs (6 atoms, 36 k-points): 12 s (bands at 11 k-points) and 12 s (with a search for the band edges over many further k-points) on 16 vCPUs (Intel Xeon).", "Together these used 18 vCPU-minutes."]}}